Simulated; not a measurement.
{"material": "Ga0.75Sc0.25N with Al on 25% of the cation sites, stress-free", "wanted": "its permittivity, stiffness and piezoelectric constants", "series": ["Ga0.75Sc0.25N with n Al on cation sites, in a cell of 48 formula units, stress-free: the number n changes"], "method": "Plane-wave PAW DFT in our DFT code, at 0 K, in a neutral periodic cell of 48 formula units, Ga24Sc12Al12N48, with a smooth cutoff centred at 570 eV (510 in HSE06). Structures were searched with the learned potential PET-MAD, and relaxed on the forces of r²SCAN+rVV10. The cations are in one fixed quasi-random arrangement. The cell's a and c are relaxed, and it keeps its hexagonal shape. Values in r²SCAN, PBEsol, LDA and HSE06 are each relaxed again in that functional, on its own lattice. Gaps are between the last filled and the first empty level on four k-points that include Γ, after a search for lower electronic states. Optical permittivities and Born charges are by perturbation theory, on k-points that our DFT code refines. The ions' harmonic response, the stiffness and the Berry phases are by finite differences on a shifted 2×2×2 k-mesh, and in HSE06 on those four points.", "definitions": "Permittivities are relative and at fixed strain, stiffnesses are at fixed field, and piezoelectric constants are the proper ones. All are those of one domain, with no part from moving walls, hopping defects or a change of phase. Axis 3 is c, from a cation to the anion that it bonds along c, and the tensors are averaged about it. d33f = e33/C33 and e31f = e31 − e33·C13/C33 are a clamped film's, kt² = e33²/(e33² + ε₀·ε33·C33), and the sound speed is the longitudinal one at open circuit. The effective polar frequency is that at which one vibration with all the Born charges' strength would give the ions' part of the permittivity. The shifts are means along axis 3, for a field or a strain along it, and linearity is tested only there. Coordinations are Hoppe's effective ones.", "known_errors": ["Mean errors of r²SCAN+rVV10 against measurements at room temperature, with marks that were set beforehand: undoped wurtzites' stiffness, 5% on 15 values (mark 10%); undoped wurtzites' piezoelectric constants, 17% on 6 values (mark 20%); undoped wurtzites' static permittivity, 8% on 5 values (mark 15%); d33 in wurtzite alloys other than AlScN, 57% on 4 values (mark 30%), which misses; their gain in d33, 37% on 6 changes with doping (mark 50%); wurtzites' optical permittivity, 12% on 11 values (mark 10%) and 37% on 5 changes with doping (mark 50%), which misses.", "For GaN alone, the sizes were off by these amounts: static permittivity +0 to +1% (2 values); stiffness −2 to +5% (5 values); optical permittivity +1% (1 value).", "Most alloys' measured values are films' or resonators', and laboratories differ by up to about half, so that error may not all be the method's. Strained films, GaN's piezoelectric constants and hosts other than AlN, GaN and ZnO weren't checked against measurements.", "Against denser k-meshes, in three alloys, the semilocal permittivities, stiffnesses and e33 moved by 0.2% at most, and the shears' e by under 2%.", "In 8 polar cells VASP, along our DFT code's patterns of shifts, differed on average by 12.6% in the ions' part of ε33, 1.2% in e33 and 0.3% in C33.", "In 12 nitride alloys, the standard deviation between two or three quasi-random arrangements was 0 to 8% in e33, 1 to 12% in d33f and 0 to 5% in ε33."], "phases": {"wurtzite": {"static_permittivity_33": {"r²SCAN+rVV10": 12.37, "r²SCAN": 12.41, "PBEsol": 13.11, "LDA": 12.78, "HSE06": 12.07}, "static_permittivity_11": {"r²SCAN+rVV10": 9.92, "r²SCAN": 9.98, "PBEsol": 10.5, "LDA": 10.23, "HSE06": 9.65}, "optical_permittivity_33": {"r²SCAN+rVV10": 5.53, "r²SCAN": 5.52, "PBEsol": 6.03, "LDA": 5.93, "HSE06": 5.22}, "optical_permittivity_11": {"r²SCAN+rVV10": 5.36, "r²SCAN": 5.35, "PBEsol": 5.81, "LDA": 5.73, "HSE06": 5.06}, "e33_C_per_m2": {"r²SCAN+rVV10": 1.76, "r²SCAN": 1.67, "PBEsol": 1.76, "LDA": 1.87, "HSE06": 1.72}, "e31_C_per_m2": {"r²SCAN+rVV10": -0.58, "r²SCAN": -0.55, "PBEsol": -0.58, "LDA": -0.62, "HSE06": -0.56}, "e15_C_per_m2": {"r²SCAN+rVV10": -0.27, "r²SCAN": -0.25, "PBEsol": -0.27, "LDA": -0.3, "HSE06": -0.26}, "d33_pm_per_V": {"r²SCAN+rVV10": 10.5, "r²SCAN": 9.7, "PBEsol": 11.4, "LDA": 11.8, "HSE06": 10.0}, "d31_pm_per_V": {"r²SCAN+rVV10": -4.1, "r²SCAN": -3.8, "PBEsol": -4.4, "LDA": -4.6, "HSE06": -3.8}, "d15_pm_per_V": {"r²SCAN+rVV10": -3.1, "r²SCAN": -2.9, "PBEsol": -3.4, "LDA": -3.5, "HSE06": -2.9}, "d33f_pm_per_V": {"r²SCAN+rVV10": 6.66, "r²SCAN": 6.31, "PBEsol": 7.11, "LDA": 7.22, "HSE06": 6.46}, "e31f_C_per_m2": {"r²SCAN+rVV10": -1.4, "r²SCAN": -1.3, "PBEsol": -1.42, "LDA": -1.54, "HSE06": -1.34}, "thickness_coupling_kt2_percent": {"r²SCAN+rVV10": 9.7, "r²SCAN": 8.8, "PBEsol": 9.7, "LDA": 10.6, "HSE06": 9.4}, "C33_GPa": {"r²SCAN+rVV10": 264, "r²SCAN": 265, "PBEsol": 248, "LDA": 259, "HSE06": 266}, "C11_GPa": {"r²SCAN+rVV10": 312, "r²SCAN": 310, "PBEsol": 295, "LDA": 311, "HSE06": 316}, "C12_GPa": {"r²SCAN+rVV10": 145, "r²SCAN": 141, "PBEsol": 139, "LDA": 150, "HSE06": 142}, "C13_GPa": {"r²SCAN+rVV10": 123, "r²SCAN": 119, "PBEsol": 119, "LDA": 128, "HSE06": 121}, "C44_GPa": {"r²SCAN+rVV10": 88, "r²SCAN": 88, "PBEsol": 81, "LDA": 85, "HSE06": 91}, "sound_speed_along_c_km_per_s": {"r²SCAN+rVV10": 7.86, "r²SCAN": 7.86, "PBEsol": 7.63, "LDA": 7.73, "HSE06": 7.89}, "gap_eV": {"r²SCAN+rVV10": 3.33, "r²SCAN": 3.34, "PBEsol": 2.82, "LDA": 3.03, "HSE06": 4.11}, "lattice_constants_A": {"r²SCAN+rVV10": [3.252, 5.129], "r²SCAN": [3.257, 5.142], "PBEsol": [3.254, 5.132], "LDA": [3.226, 5.084], "HSE06": [3.256, 5.134]}, "what_explains_them_in_r²SCAN+rVV10": {"c_over_a": 1.577, "mean_u": 0.3859, "least_and_most_buckling_of_a_column_A": [0.43, 0.66], "volume_per_cation_site_A3": 23.48, "density_g_per_cm3": 4.728, "by_element": {"Ga": {"coordination": 4.0, "bond_A": 1.954, "bader_charge_e": 1.64, "born_charge_11_33_e": [2.66, 2.76], "shift_against_N_pm_per_MV_per_cm": 0.26, "shift_against_N_pm_per_percent_of_strain": 0.91}, "Al": {"coordination": 4.0, "bond_A": 1.904, "bader_charge_e": 2.49, "born_charge_11_33_e": [2.66, 2.77], "shift_against_N_pm_per_MV_per_cm": 0.24, "shift_against_N_pm_per_percent_of_strain": 0.79}, "Sc": {"coordination": 4.0, "bond_A": 2.075, "bader_charge_e": 1.89, "born_charge_11_33_e": [3.0, 3.3], "shift_against_N_pm_per_MV_per_cm": 0.42, "shift_against_N_pm_per_percent_of_strain": 2.37}, "N": {"coordination": 3.9, "bond_A": 1.962, "bader_charge_e": -1.92, "born_charge_11_33_e": [-2.74, -2.9]}}, "largest_shear_stress_that_the_held_shape_leaves_GPa": 0.4, "effective_polar_frequency_11_33_per_cm": [570, 492], "ions'_part_of_the_permittivity_33": {"linear": 6.84, "between fields of ±1 MV/cm": 6.84}, "with_the_ions_clamped": {"e33_C_per_m2": -0.77, "C33_GPa": 386}, "ions'_part_of_e33_C_per_m2": {"linear": 2.52, "between strains of ±0.5%": 2.52}}}}, "changes": {"from": "GaN with Sc on 25% of the cation sites, stress-free", "the wurtzite phase's static permittivity along c": {"r²SCAN+rVV10": -0.13, "r²SCAN": -0.16, "PBEsol": -0.1, "LDA": -0.04, "HSE06": -0.06, "methods_agree_on_the_sign": "too close to tell"}, "the wurtzite phase's e33, in C/m²": {"r²SCAN+rVV10": 0.24, "r²SCAN": 0.24, "PBEsol": 0.28, "LDA": 0.29, "HSE06": 0.27, "methods_agree_on_the_sign": "yes"}, "the wurtzite phase's d33 with its plane clamped, in pm/V": {"r²SCAN+rVV10": 1.02, "r²SCAN": 1.01, "PBEsol": 1.33, "LDA": 1.35, "HSE06": 1.13, "methods_agree_on_the_sign": "yes"}, "the wurtzite phase's thickness coupling kt², in %": {"r²SCAN+rVV10": 2.5, "r²SCAN": 2.4, "PBEsol": 2.9, "LDA": 3.1, "HSE06": 2.7, "methods_agree_on_the_sign": "yes"}, "the wurtzite phase's C33, in GPa": {"r²SCAN+rVV10": -5, "r²SCAN": -5, "PBEsol": -8, "LDA": -10, "HSE06": -7, "methods_agree_on_the_sign": "yes"}}, "r²SCAN+rVV10_structure_of_the_wurtzite_phase": {"cell_A": [[9.755, 0.0, 0.0], [0.0, 11.264, 0.0], [0.0, 0.0, 10.257]], "fractional_positions": {"Ga": "0.9979 0.0049 0.0019; 0.9992 0.1642 0.2517; 0.1609 0.4136 0.2492; 0.9934 0.0010 0.5020; 0.9950 0.1708 0.7520; 0.9991 0.4982 0.9991; 0.1571 0.9170 0.2551; 0.9952 0.4989 0.5042; 0.1570 0.7509 0.5047; 0.9907 0.6636 0.7483; 0.1604 0.9200 0.7489; 0.3293 0.1742 0.2605; 0.5052 0.4104 0.2560; 0.3328 0.4951 0.0035; 0.5026 0.7474 0.9961; 0.5078 0.9199 0.2563; 0.5104 0.7507 0.5053; 0.5051 0.9151 0.7463; 0.8342 0.2497 0.9984; 0.6699 0.1605 0.2575; 0.8332 0.2494 0.5048; 0.8364 0.7487 0.0029; 0.6757 0.5019 0.5064; 0.8376 0.9149 0.7483", "Al": "0.1629 0.2521 0.9998; 0.1562 0.2533 0.5024; 0.1588 0.4156 0.7514; 0.0006 0.6704 0.2540; 0.5083 0.2473 0.5018; 0.6743 0.9975 0.5037; 0.6736 0.1656 0.7463; 0.8362 0.4176 0.7537; 0.6664 0.5021 0.9962; 0.8371 0.9170 0.2554; 0.8340 0.7508 0.5013; 0.6771 0.6697 0.7528", "Sc": "0.1573 0.7504 0.9938; 0.3305 0.0027 0.0070; 0.5026 0.2540 0.9997; 0.3334 0.9976 0.4836; 0.3284 0.1665 0.7370; 0.5057 0.4178 0.7400; 0.3313 0.6704 0.2466; 0.3286 0.4936 0.4888; 0.3332 0.6667 0.7421; 0.6726 0.9967 0.9948; 0.8353 0.4143 0.2444; 0.6693 0.6692 0.2443", "N": "0.9949 0.0004 0.1936; 0.1628 0.2486 0.1868; 0.0002 0.1666 0.4427; 0.1486 0.4086 0.4376; 0.9973 0.0057 0.6912; 0.1504 0.2590 0.6857; 0.0021 0.1711 0.9432; 0.1641 0.4130 0.9397; 0.0086 0.5118 0.1890; 0.1543 0.7548 0.1960; 0.9933 0.6654 0.4412; 0.1503 0.9126 0.4433; 0.9980 0.4965 0.6959; 0.1517 0.7540 0.6966; 0.9871 0.6578 0.9360; 0.1580 0.9252 0.9383; 0.3318 0.0034 0.2183; 0.5022 0.2439 0.2041; 0.3302 0.1851 0.4554; 0.5161 0.4092 0.4505; 0.3330 0.9876 0.6880; 0.5149 0.2412 0.6863; 0.3222 0.1755 0.9408; 0.5041 0.4279 0.9412; 0.3346 0.4873 0.2007; 0.5000 0.7624 0.1856; 0.3336 0.6768 0.4541; 0.5193 0.9138 0.4456; 0.3181 0.4905 0.6892; 0.5187 0.7490 0.6947; 0.3368 0.6605 0.9494; 0.4978 0.9096 0.9357; 0.6751 0.9966 0.1987; 0.8325 0.2386 0.1887; 0.6677 0.1601 0.4483; 0.8331 0.4143 0.4462; 0.6728 0.0027 0.6909; 0.8298 0.2550 0.6957; 0.6752 0.1694 0.9296; 0.8293 0.4173 0.9425; 0.6584 0.4955 0.1805; 0.8472 0.7581 0.1939; 0.6745 0.6663 0.4464; 0.8313 0.9134 0.4421; 0.6852 0.5097 0.6972; 0.8318 0.7512 0.6863; 0.6714 0.6649 0.9421; 0.8462 0.9096 0.9372"}}, "run_times": ["one phase's search with PET-MAD, and its r²SCAN+rVV10 relaxations in our DFT code, 2 runs (96 atoms): 150 to 190 s each on 8 vCPUs (AMD EPYC).", "r²SCAN+rVV10 relaxations and responses to fields and strains, for 1 phase, in our DFT code (96 atoms): 102 s on one H200.", "the phases relaxed again in r²SCAN, in our DFT code, with steps from PET-MAD (96 atoms): 62 s on 8 vCPUs (AMD EPYC).", "r²SCAN relaxations and responses to fields and strains, for 1 phase, in our DFT code (96 atoms): 70 s on one H200.", "the phases relaxed again in PBEsol, in our DFT code, with steps from PET-MAD (96 atoms): 56 s on 8 vCPUs (AMD EPYC).", "PBEsol relaxations and responses to fields and strains, for 1 phase, in our DFT code (96 atoms): 59 s on one H200.", "the phases relaxed again in LDA, in our DFT code, with steps from PET-MAD (96 atoms): 52 s on 8 vCPUs (AMD EPYC).", "LDA relaxations and responses to fields and strains, for 1 phase, in our DFT code (96 atoms): 54 s on one H200.", "HSE06 relaxations and responses to fields and strains, for 1 phase, in our DFT code (96 atoms): 163 s on one H200."]}